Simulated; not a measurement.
{"formula": "Cs4TlPu3O12", "space_group": "C2/m", "property": "refractive index and optical absorption", "method": {"name": "r²SCAN by independent particles, moved to HSE06's gap, without excitons, local fields, phonons or spin–orbit coupling", "program": "dft", "known_error": "We have no test on magnets, and in our tests on 54 other crystals with direct gaps over 1.2 eV, it missed the refractive index measured below the gap by 3% on average."}, "notes": ["Spin–orbit coupling, which is left out, splits a partly filled f shell, and may change the gap and this spectrum markedly.", "The onsets share the error of HSE06's gap. We have no test on such magnets, and in our tests on four magnetic dioxides of actinides HSE06 missed the measured gap by 0.3 eV on average.", "The remaining notes are on the crystal's structure and ground state.", "A partly filled 5f shell has several states in r²SCAN, and a calculation can end in one that is up to 0.1 eV per atom above the lowest, with another gap and another ranking of the magnetic orders. An order of the 5f electrons can distort a crystal far more here than it really does: in our tests it strained a cubic one by 3.5%.", "r²SCAN puts the filled 5f levels of plutonium too high and the empty ones too low, so the real gap may be much wider than r²SCAN's, as it was by 1.5 to 2 eV in our tests of three dioxides.", "r²SCAN can choose the wrong magnetic order, or give one to a crystal that really has none."], "caution": "Some of these results are doubtful; see the notes after them.", "values": {"refractive_index_at_long_wavelengths": 2.22, "electronic_permittivity": 4.91, "refractive_index_at_589_nm": 2.4, "refractive_index_at_589_nm_by_polarisation": {"nearly perpendicular to the ab plane": 2.35, "along b": 2.36, "at 8° from a": 2.48}, "birefringence_at_long_wavelengths": 0.058, "birefringence_at_589_nm": 0.122, "abbe_number": null, "onset_of_direct_absorption_at_1_per_μm_eV": 2.52, "onset_above_band_gap_eV": 0.43, "onset_of_direct_absorption_at_10_per_μm_eV": 2.71, "direct_absorption_at_589_nm_per_μm": 0, "efficiency_of_an_ideal_solar_cell_0.5_μm_thick_by_direct_absorption_percent": 10.6}, "structure": {"cell": {"a": 8.926, "b": 12.69, "c": 7.751, "beta": 125.01}, "sites": [["Cs", "2a", 0, 0, 0], ["Cs", "2b", 0, 0.5, 0], ["Cs", "4f", 0.25, 0.25, 0.5], ["Tl", "2c", 0, 0, 0.5], ["Pu", "2d", 0, 0.5, 0.5], ["Pu", "4e", 0.25, 0.25, 0], ["O", "4g", 0, 0.2497, 0], ["O", "4i", 0.2932, 0, 0.4995], ["O", "8j", 0.1189, 0.3808, 0.7383], ["O", "8j", 0.1463, 0.1488, 0.7975]], "relaxed_in": "r²SCAN", "starting_structure": "a calculated one from the Alexandria database"}, "ground_state": {"method": "r²SCAN", "program": "dft", "energy_above_hull_meV_per_atom": 31, "magnetic_order": "ferrimagnetic", "kind_of_order_is_decided_in_this_method": false}, "notes_on_the_results": {"notes": ["Every transition is moved up by 1.58 eV, which makes the least direct gap 2.31 eV, as in HSE06. The band gap in HSE06 is 2.09 eV, and without phonons nothing is absorbed between the two.", "The transition across r²SCAN's least direct gap, at Γ, is forbidden or nearly so: its Kane energy 2|p|²/m is under 0.01 eV. No transition at that point up to 3.0 eV higher has a mean Kane energy of 1 eV.", "Some polarisation reaches 1 per μm at 2.51 eV, and at 2.64 eV all of them do, a spread of 0.14 eV. The first polarisation lies at 9° from c and the last at 61° from a, 74° apart.", "Up to 9 eV, the mean ε₂, smoothed by 0.1 eV, has peaks of 3.9 at 3.6 eV and 5.0 at 6.4 eV.", "The mean index rises by 0.3644 from 656 to 486 nm, for an Abbe number of 3.8, which doesn't count, since the crystal absorbs at or near those wavelengths.", "Sunlight (AM1.5G) offers 12.7 mA/cm² above the band gap of 2.09 eV, of which a film 500 nm thick on a mirror, with no reflection at its front, absorbs 6.5 by direct transitions. With only the radiative loss of a perfect absorber with that gap, a film's efficiency would be 10.6%. That is as uncertain as the absorption near the edge.", "The shift exceeds the gap that it corrects, so the strength of the absorption near the edge is uncertain. Where that absorption is strong, the index is uncertain too, even at long wavelengths. In a magnet one shift for all transitions is crude, and those within an ion's own shell, which colour many such crystals, are missing. With Tl and Pu, spin–orbit coupling could lower the edge by anything from almost nothing to about 1.2 eV, and no value from this spectrum is corrected for that. If p, d or f levels of Tl and Pu form a band edge, spin–orbit coupling mixes them, which can brighten a weak or forbidden transition, though not one that parity forbids, and can shrink the spread between polarisations. r²SCAN misplaces the f levels of Pu, so the transitions from or to them are unreliable.", "The remaining notes are on the crystal's structure and ground state.", "The crystal's structure is within 0.1 Å of space group I4/mmm.", "The crystal's relaxation began in space group Im-3m with 20 atoms in the primitive cell, and didn't keep that symmetry.", "The ground state's moments on plutonium are the spins alone, without the orbital moments that spin–orbit coupling brings. The real moments on plutonium, and their order, may be quite different, or they may vanish.", "The magnetic order is undecided, since the lowest states are too close to rank with confidence."]}, "run_times": {"this_property": ["HSE06 single point with band energies, 2 runs (20 atoms, 3×3×3 k-mesh, bands at 5 k-points, spin-polarised): 13 to 17 min each on 16 vCPUs (Intel Xeon).", "PBEsol+U single point, 2 runs (20 atoms, 8 k-points, spin-polarised): 28 to 32 s each on 4 vCPUs (Intel Xeon).", "PBEsol+U search for the lowest filling of the orbitals (20 atoms, 8 k-points, spin-polarised, light settings): 1.8 min on 4 vCPUs (Intel Xeon).", "r²SCAN single point with independent-particle optics, 2 runs (20 atoms, 105 k-points, spin-polarised): 2.9 min (1 k-point for the optics, 64 empty bands) and 23 min (108 empty bands, k·p interpolation between the k-points) on 16 vCPUs (Intel Xeon).", "Together these used 15 vCPU-hours."]}}